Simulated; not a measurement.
{"formula": "GaN", "space_group": "Fm-3m", "property": "surface energy and band edges", "of": {"face": "(3 3 1)", "termination": "half a plane of Ga, with N at 0.48 Å beneath it as cut"}, "method": {"name": "r²SCAN on a slab", "program": "dft"}, "notes": ["The cut leaves half of one plane on each side, and a face that ends in a whole plane can have very different values.", "The cut breaks 36.1 Ga–N (2.11 Å) bonds per nm², for the two new faces together.", "The slab is bare and stoichiometric. A learned potential (PET-OMat) chose its cut and starting positions, from which r²SCAN relaxed it, with its middle held.", "The remaining notes are on the crystal's structure and ground state.", "A real form can lie above another if it is made at high pressure or temperature. DFT can also misrank two forms, as r²SCAN puts rutile above anatase, and hcp Co above bcc.", "The gap in r²SCAN is typically 20 to 30% too narrow, by our tests."], "caution": "Some of these results are doubtful; see the notes after them.", "structure": {"cell": {"a": 4.217}, "sites": [["Ga", "4a", 0, 0, 0], ["N", "4b", 0.5, 0.5, 0.5]], "relaxed_in": "r²SCAN", "starting_structure": "a calculated one from the Materials Project", "slab": {"atoms": 84, "thickness_A": 20.3, "surface_cell": {"a": 2.98, "b": 13.0, "gamma": 90.0}}}, "values": {"surface_energy_J_per_m2": null, "ionisation_energy_eV": null, "electron_affinity_eV": null}, "ground_state": {"method": "r²SCAN", "program": "dft", "energy_above_hull_meV_per_atom": 475, "magnetic_order": "none"}, "notes_on_the_results": {"notes": ["More than 3.5 Å below the face, neighbouring atoms move 0.5 Å against each other as the slab relaxes, so it may no longer be a piece of this crystal. So its figures are unreliable, and none is given as a value.", "The remaining notes are on the crystal's structure and ground state.", "The crystal lies 475 meV per atom above another structure of this formula, one from the Materials Project in space group P6_3mc."], "on_the_method": {"known_error": "None applies, since it gives no value."}}, "run_times": {"this_property": ["The learned potential PET-OMat, first guess at the structure, which DFT may not use (2 atoms): 9 s on 4 vCPUs (AMD EPYC).", "The learned potential PET-OMat, screening and relaxations of candidate slabs, 3 runs (at most 128 atoms): from 63 s (1 face) to 2.4 min (7 faces) on 16 vCPUs (AMD EPYC), summing to 5.2 min.", "r²SCAN relaxation in a fixed cell (14 atoms, 36 k-points, cell with vacuum, 5 steps): 10 s on 4 vCPUs (Intel Xeon 6975P-C).", "r²SCAN relaxation in a fixed cell (60 atoms, 12 k-points, cell with vacuum, 7 steps): 5 s on one H100 GPU.", "r²SCAN relaxation in a fixed cell (48 atoms, 12 k-points, cell with vacuum, 6 steps): 15 s on 16 vCPUs (AMD EPYC).", "r²SCAN single point, 4 runs: from 5 s (4 atoms, 304 k-points) to 15 s (4 atoms, 1,050 k-points) on 4 vCPUs, summing to 42 s.", "r²SCAN single point, 2 runs (cell with vacuum): 17 s (48 atoms, 16 k-points) and 69 s (60 atoms, 30 k-points) on 16 vCPUs.", "r²SCAN relaxation in a fixed cell, 3 runs (cell with vacuum): from 9 s (20 atoms, 64 k-points, 2 steps) to 1.9 min (84 atoms, 16 k-points, 8 steps) on 16 vCPUs (AMD EPYC), summing to 2.9 min.", "r²SCAN single point, 2 runs (cell with vacuum): 9 s (14 atoms, 36 k-points) and 17 s (20 atoms, 100 k-points) on 4 vCPUs (AMD EPYC).", "r²SCAN single point, 3 runs (cell with vacuum): from 10 s (48 atoms, 9 k-points) to 1.7 min (84 atoms, 30 k-points) on 16 vCPUs (AMD EPYC), summing to 2.3 min.", "r²SCAN single point with band energies, 3 runs (cell with vacuum): from 11 s (20 atoms, 100 k-points, bands at 38 k-points) to 2.8 min (84 atoms, 30 k-points, bands at 34 k-points) on 16 vCPUs, summing to 4.0 min.", "r²SCAN single point with band energies, 2 runs (2 atoms, bands at 1 k-point): 3 s (7×7×7 k-mesh) and 5 s (9×9×9 k-mesh) on 4 vCPUs (AMD EPYC).", "HSE06 single point with band energies (2 atoms, 9×9×9 k-mesh, bands at 3 k-points): 5 s on 16 vCPUs (AMD EPYC).", "HSE06 single point, 2 runs (cell with vacuum): 12 s (14 atoms, 36 k-points) and 63 s (48 atoms, 9 k-points) on 16 vCPUs (AMD EPYC).", "Together these used 4.7 vCPU-hours and 5 s of an H100.", "These runs were for 3 cuts of its faces together."]}}